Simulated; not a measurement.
{"formula": "B4C", "space_group": "R-3m", "property": "the electronic and static permittivities, Born charges and optical vibrations at Γ", "method": {"name": "the dielectric response, starting from the crystal as relaxed in revPBE+D3", "program": "our DFT code", "run_in": "revPBE+D3", "as_run": ["Our DFT code calculated the response to a field and the vibrations at Γ by perturbation theory in revPBE+D3, for the relaxed crystal."], "by_quantity": ["birefringence: revPBE+D3, of the electrons alone, at long wavelengths; in size", "refractive index: revPBE+D3, of the electrons alone, at long wavelengths"], "in_general": "Perturbation theory gives the electronic permittivity and, except in most magnets, the Born charges. Where it can't take the ground state's functional, another stands in. Harmonic vibrations give the ions' part. Against measurements, r²SCAN's electronic permittivity was typically 5% off (HSE06's 2%), at worst 31% high or 66% low, and the top frequency 3%. Across 120 crystals, r²SCAN's static permittivity was typically 4% off below 20, and 21% above. Our DFT code gives the electrons' response and force constants. A repeat uses VASP. Our own scripts take slopes where runs give only forces or Berry phases, impose symmetry and sum rules, find the modes, and apply Gonze and Lee's formulas.", "caveats": ["This is the ideal B₁₂(CCC) structure that was first published. Real boron carbide has mostly B₁₁C icosahedra and C–B–C chains, and a model of that is calculated apart."]}, "notes": ["Our DFT code calculated the response to a field and the vibrations at Γ by perturbation theory in revPBE+D3, for the relaxed crystal."], "values": {"electronic_permittivity": 8.33, "static_permittivity": 9.3, "refractive_index": 2.886, "birefringence": 0.291, "lowest_optical_vibration_at_Γ_in_cm⁻¹": 425, "highest_vibration_at_Γ_without_the_longitudinal_shift_in_cm⁻¹": 1719, "highest_vibration_at_Γ_with_the_longitudinal_shift_in_cm⁻¹": 1771}, "structure": {"cell": {"a": 5.598, "c": 12.007}, "sites": [["B", "18h", 0.108, 0.892, 0.3858], ["B", "18h", 0.1655, 0.8345, 0.1406], ["C", "3a", 0, 0, 0], ["C", "6c", 0, 0, 0.1109]], "relaxed_in": "revPBE+D3", "starting_structure": "a calculated one from the Materials Project"}, "notes_on_the_results": {"notes": ["Electronic permittivity ε∞, with the ions held: 7.76 in the plane of a and b and 9.47 along c, with a mean of 8.33. Well below the gap and above the vibrations, the mean gives a refractive index of 2.886, and the birefringence is 0.291, with the higher index for a field along c.", "Born charges in e, as means over directions: B1 −0.08 (principal values −0.29, −0.19 and +0.25), B2 +0.25 (principal values −0.37, −0.12 and +1.23), C1 +3.00 (principal values +1.41, +1.41 and +6.18), C2 −2.01 (principal values −2.60, −1.72 and −1.72).", "Static permittivity, with the ions free and the cell held: 8.39 in the plane of a and b and 11.0 along c, with a mean of 9.26. Of the 0.93 that the ions add to the mean, 0.21 comes from the vibration at 876 cm⁻¹ (kinetic energy 97% B), 0.19 from that at 1719 cm⁻¹ (98% C) and 0.17 from that at 1029 cm⁻¹ (84% B and 16% C). The lowest vibration that adds 0.1 or more is at 425 cm⁻¹ (72% C and 28% B), and adds 0.11. The polar vibrations' mean frequency, weighted by what each adds and taken over inverse squares, is 740 cm⁻¹.", "Optical vibrations at Γ, without the longitudinal shift, run from 425 to 1719 cm⁻¹, and number 42. The lowest one's kinetic energy is 72% C and 28% B, and the highest one's 98% C. With the field that a long polar wave brings, the highest frequency in any direction is 1771 cm⁻¹."]}, "run_times": {"this_calculation": ["Our DFT code, revPBE+D3 DFPT Γ-point phonons, permittivity and Born charges with their ground state (15 atoms, 175 k-points, 288-point k-mesh for the field's response in a reduced basis): 2.4 min on 16 vCPUs (Intel Xeon)."]}}